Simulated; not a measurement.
{"material": "amorphous In₈₅Sn₁₅ oxide", "family": "amorphous oxide semiconductors", "design": {"base": "In", "second": "Sn", "second_percent": 15, "third": null, "third_percent": 0, "fourth": null, "fourth_percent": 0}, "nominal_atomic_percent": {"In": 33.01, "O": 61.17, "Sn": 5.83}, "method": "One cell of this glass, which learned potentials quenched from the melt and DFT then relaxed. One cell's values scatter about the glass's. Springs kept the hot anions from pairing. So fast a quench leaves more disorder than a real glass has, and the composition may really crystallise or unmix. VASP then calculated the cells in r²SCAN+rVV10 at one k-point, without spin. A learned potential proposes how the ions follow a strain or a field, and directions in which it slides are pinned. That can leave one cell's modulus a fifth too high. The moduli are Voigt's averages, an upper bound. Neighbours are counted within 1.32 times the cation's usual distance to its three nearest anions, and their means are over the cations. The mean bond length averages each kind of bond's median. The formation energy is from the elements' crystals and molecules, with no correction. The electrons' responses are plain r²SCAN's. The spectrum is of independent electrons on a finer mesh, with the empty bands raised by HSE06's shift. Tauc's line is fitted where α is 30,000 to 200,000 per cm, and no gap is given where it ends well below the cells' lowest transitions. The index is at 633 nm, from ε∞ in a finite field, with that spectrum's dispersion.", "check_against_measurements": {"summary": "Against measurements on dense films and bulk glasses of oxides and oxynitrides, this method's mean error, and its root-mean-square error in a change, were: density 1% low and 5% (45 cases); Young's modulus 18% low and 21% (29 cases); index 1% high and 3% (34 cases); dielectric constant κ 3% low and 37% (76 cases); Tauc gap 13% low and 23% (31 cases, and 1 with no value). Over amorphous materials of all sorts, they were 1% high and 2% for 50 bond lengths, and 1% high and 13% for 53 coordination numbers. No formation energy or thermal conductivity was compared.", "properties": {"density": {"bar": "met", "least_change_taken_as_resolved": "12%"}, "Young's modulus": {"bar": "missed, with an error in a change of 21% (23% among films), against a bar of 11% and 64% for predicting no change", "least_change_taken_as_resolved": "26%"}, "refractive index": {"bar": "missed, with an error in a change of 4.1% among films, against a bar of 3.5% and 19% for predicting no change", "least_change_taken_as_resolved": "7%"}, "dielectric constant κ": {"bar": "missed, with an error in a change of 37% (45% among films), against a bar of 15% and 90% for predicting no change", "least_change_taken_as_resolved": "57%"}, "mean bond length": {"bar": "missed, with an error in a change of 2.7% among films, against a bar of 2% and 22% for predicting no change", "least_change_taken_as_resolved": "4%"}, "mean coordination number": {"bar": "missed, with an error in a change of 13% (15% among films), against a bar of 10% and 69% for predicting no change", "least_change_taken_as_resolved": "17%"}}}, "atoms_in_the_cell": {"In": 34, "O": 63, "Sn": 6}, "density_g_per_cm3": 6.96, "youngs_modulus_gpa": 129.634, "mean_coordination": 5.75, "mean_bond_length_angstrom": 2.148, "formation_energy_ev_per_atom": -1.815, "bulk_modulus_gpa": 122.385, "shear_modulus_gpa": 48.976, "failures": [], "structure_from_the_learned_potential": {"cubic_cell_side_angstrom": 11.047, "positions_angstrom": {"In": [[0.425, 2.591, 5.513], [7.292, 1.086, 9.329], [0.018, 5.868, 10.867], [0.741, 8.47, 1.347], [3.942, 6.368, 3.036], [6.036, 1.082, 1.517], [8.536, 0.818, 4.551], [0.622, 10.9, 10.278], [1.886, 5.907, 5.999], [7.743, 4.178, 3.215], [2.791, 3.633, 8.398], [9.911, 6.144, 6.223], [0.602, 4.688, 2.83], [2.431, 0.172, 7.066], [4.851, 6.527, 8.146], [7.368, 7.11, 0.603], [8.993, 10.41, 1.288], [9.47, 2.853, 0.696], [3.801, 8.533, 5.633], [3.97, 3.737, 4.814], [1.475, 8.147, 8.231], [9.201, 7.214, 3.23], [9.275, 8.699, 9.32], [7.692, 3.627, 6.5], [7.918, 6.041, 8.712], [5.549, 0.92, 6.643], [3.252, 6.492, 10.909], [0.306, 9.407, 4.86], [5.952, 3.963, 0.053], [0.689, 0.701, 2.516], [7.659, 9.159, 6.493], [3.565, 9.67, 1.792], [6.584, 9.221, 3.117], [6.451, 6.556, 5.236]], "O": [[2.618, 7.126, 4.529], [2.831, 2.541, 10.431], [5.737, 8.02, 6.686], [7.208, 2.953, 1.484], [10.772, 3.911, 10.359], [0.651, 0.62, 6.276], [0.505, 6.445, 7.46], [1.784, 9.257, 6.314], [8.388, 10.51, 8.279], [1.218, 2.687, 2.033], [5.138, 2.03, 4.883], [10.791, 9.716, 2.857], [6.684, 2.256, 7.682], [2.443, 10.742, 9.122], [7.6, 6.068, 2.388], [5.697, 8.511, 1.167], [7.227, 10.876, 0.042], [2.762, 4.584, 3.211], [4.459, 10.765, 0.228], [2.869, 7.717, 1.643], [7.252, 8.264, 9.776], [10.601, 7.438, 4.734], [5.039, 10.708, 2.91], [10.441, 1.509, 3.985], [4.031, 10.696, 5.786], [8.744, 7.594, 7.471], [9.266, 6.71, 10.255], [4.435, 7.9, 9.771], [2.333, 10.631, 3.445], [1.351, 7.451, 10.276], [2.45, 2.175, 4.889], [6.644, 5.652, 10.291], [5.596, 2.039, 10.493], [9.702, 4.113, 2.29], [6.939, 10.852, 5.573], [8.524, 2.684, 9.845], [5.481, 10.846, 8.803], [9.514, 2.127, 6.85], [4.421, 4.945, 1.106], [10.303, 0.947, 0.877], [3.139, 7.301, 7.298], [4.151, 2.057, 2.197], [7.675, 0.114, 2.752], [3.836, 5.127, 9.376], [10.759, 1.186, 9.034], [9.167, 4.657, 7.718], [0.346, 4.671, 4.982], [3.72, 1.756, 7.841], [10.302, 9.379, 11.03], [7.736, 8.154, 4.575], [0.894, 3.384, 7.581], [10.997, 9.6, 8.442], [10.869, 6.648, 1.894], [8.305, 8.547, 1.869], [5.068, 7.958, 3.94], [6.463, 5.423, 7.239], [1.781, 5.099, 0.762], [5.436, 5.106, 4.112], [7.736, 2.727, 4.652], [9.542, 10.196, 5.726], [8.277, 5.379, 5.094], [1.687, 10.36, 0.925], [3.41, 4.616, 6.586]], "Sn": [[10.1, 0.172, 7.4], [10.208, 3.113, 8.617], [2.913, 3.446, 1.298], [5.709, 9.402, 10.336], [3.956, 0.973, 9.754], [3.758, 0.877, 4.0]]}}, "structure_relaxed_by_dft": {"cubic_cell_side_angstrom": 11.03, "positions_angstrom": {"In": [[0.42, 2.582, 5.503], [7.284, 1.087, 9.313], [0.02, 5.858, 10.849], [0.743, 8.453, 1.343], [3.936, 6.357, 3.024], [6.031, 1.08, 1.51], [8.521, 0.816, 4.548], [0.622, 10.888, 10.268], [1.882, 5.9, 5.987], [7.731, 4.175, 3.206], [2.786, 3.633, 8.389], [9.903, 6.139, 6.219], [0.596, 4.69, 2.836], [2.429, 0.175, 7.054], [4.848, 6.51, 8.131], [7.348, 7.097, 0.597], [8.983, 10.389, 1.29], [9.457, 2.846, 0.691], [3.798, 8.526, 5.62], [3.961, 3.732, 4.809], [1.492, 8.144, 8.226], [9.188, 7.2, 3.23], [9.263, 8.68, 9.304], [7.678, 3.623, 6.486], [7.908, 6.018, 8.695], [5.537, 0.918, 6.64], [3.25, 6.488, 10.893], [0.318, 9.398, 4.849], [5.937, 3.96, 0.046], [0.695, 0.7, 2.511], [7.643, 9.146, 6.485], [3.568, 9.647, 1.792], [6.577, 9.209, 3.117], [6.442, 6.546, 5.225]], "O": [[2.613, 7.12, 4.514], [2.821, 2.536, 10.422], [5.731, 8.011, 6.681], [7.198, 2.952, 1.475], [10.762, 3.902, 10.342], [0.65, 0.611, 6.265], [0.508, 6.442, 7.466], [1.792, 9.242, 6.311], [8.368, 10.49, 8.267], [1.21, 2.682, 2.03], [5.131, 2.029, 4.882], [10.766, 9.7, 2.844], [6.67, 2.263, 7.672], [2.439, 10.717, 9.113], [7.577, 6.057, 2.376], [5.668, 8.493, 1.161], [7.219, 10.858, 0.042], [2.75, 4.575, 3.216], [4.447, 10.752, 0.23], [2.855, 7.702, 1.645], [7.237, 8.254, 9.754], [10.6, 7.431, 4.728], [5.033, 10.694, 2.909], [10.427, 1.491, 3.978], [4.03, 10.68, 5.774], [8.73, 7.574, 7.458], [9.245, 6.69, 10.245], [4.412, 7.895, 9.745], [2.322, 10.593, 3.46], [1.35, 7.446, 10.263], [2.442, 2.164, 4.883], [6.615, 5.648, 10.258], [5.585, 2.036, 10.472], [9.687, 4.112, 2.283], [6.921, 10.837, 5.558], [8.503, 2.7, 9.822], [5.467, 10.829, 8.779], [9.489, 2.113, 6.837], [4.426, 4.954, 1.121], [10.293, 0.943, 0.868], [3.141, 7.283, 7.282], [4.136, 2.049, 2.194], [7.663, 0.119, 2.746], [3.842, 5.111, 9.375], [10.733, 1.182, 9.022], [9.16, 4.645, 7.7], [0.332, 4.664, 4.987], [3.713, 1.758, 7.833], [10.292, 9.36, 11.012], [7.728, 8.144, 4.57], [0.896, 3.372, 7.567], [10.979, 9.583, 8.423], [10.854, 6.633, 1.894], [8.285, 8.528, 1.862], [5.056, 7.954, 3.927], [6.452, 5.4, 7.223], [1.787, 5.094, 0.748], [5.425, 5.096, 4.107], [7.729, 2.726, 4.639], [9.525, 10.166, 5.713], [8.277, 5.386, 5.067], [1.699, 10.35, 0.928], [3.408, 4.608, 6.585]], "Sn": [[10.081, 0.162, 7.386], [10.195, 3.107, 8.602], [2.908, 3.447, 1.302], [5.692, 9.387, 10.311], [3.943, 0.972, 9.743], [3.753, 0.87, 3.996]]}}, "run_times": ["melt and quench on the learned potential PET-MAD-S 1.6, 6 runs (103 atoms): 3,006 to 6,085 s each on 16 vCPUs (AMD EPYC, Intel Xeon).", "r²SCAN+rVV10 relaxation in VASP, 6 runs (103 atoms): 595 to 2,436 s each on 16 vCPUs (AMD EPYC, Intel Xeon).", "r²SCAN response to a field in VASP, 4 runs (103 atoms): 2,433 to 3,228 s each on 16 vCPUs (AMD EPYC).", "r²SCAN+rVV10 force constants in VASP, 4 runs (103 atoms): 637 to 1,228 s each on 16 vCPUs (AMD EPYC).", "r²SCAN+rVV10 elastic constants in VASP, 6 runs (103 atoms): 1,559 to 2,716 s each on 16 vCPUs (AMD EPYC, Intel Xeon).", "HSE06 levels in VASP, 4 runs (103 atoms): 242 to 372 s each on 16 vCPUs (AMD EPYC, Intel Xeon).", "r²SCAN optical spectrum in VASP, 4 runs (103 atoms): 1,582 to 2,217 s each on 16 vCPUs (AMD EPYC, Intel Xeon)."]}